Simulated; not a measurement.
{"formula": "Ti3SiC2", "space_group": "P6_3/mmc", "property": "the elastic constants, and the bulk, shear and Young's moduli", "method": {"name": "small strains, starting from the crystal as relaxed in r²SCAN", "program": "our DFT code", "run_in": "r²SCAN", "as_run": ["Our DFT code strained the relaxed crystal, in r²SCAN."], "in_general": "The cell is strained slightly along each independent direction, its atoms are relaxed, and the elastic constants are read from the stresses, in the ground state's own method and magnetic order. The moduli are Hill's means for a dense polycrystal at 0 K. They say how a perfect crystal gives at first, and nothing of when it yields or breaks. Our DFT code, VASP or ABINIT gives the forces and stresses, and our own scripts fit the constants to them. Outside our DFT code they also relax the atoms, and they correct VASP's stress for its cutoff."}, "notes": ["Our DFT code strained the relaxed crystal, in r²SCAN."], "structure": {"cell": {"a": 3.067, "c": 17.68}, "sites": [["Ti", "2a", 0, 0, 0], ["Ti", "4f", "1/3", "2/3", 0.1349], ["Si", "2b", 0, 0, 0.25], ["C", "4f", "1/3", "2/3", 0.5725]], "relaxed_in": "r²SCAN", "starting_structure": "a measured one from the Crystallography Open Database"}, "values": {"bulk_modulus_in_GPa": 194, "shear_modulus_in_GPa": 148, "Young's_modulus_in_GPa": 354}, "notes_on_the_results": {"notes": ["Elastic constants in GPa (atoms relaxed under strains of about 2%, x along a and y in the plane of a and b): C₁₁ = 383, C₁₂ = 91.4, C₁₃ = 105, C₃₃ = 374, C₄₄ = 158.", "A polycrystal, by Hill's mean: bulk modulus 194 GPa, shear modulus 148 GPa, Young's modulus 354 GPa, Poisson's ratio 0.20."]}, "run_times": {"this_calculation": ["Our DFT code, r²SCAN relaxation in a fixed cell for the elastic constants, 4 runs (12 atoms, 1,936 k-points): from 19 s (4 steps) to 3.2 min (5 steps) on 16 vCPUs, summing to 5.3 min."]}}